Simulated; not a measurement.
{"formula": "Au3P11", "space_group": "Cm", "property": "Seebeck coefficient against doping and temperature", "of": {"carriers": "electrons"}, "method": {"name": "Boltzmann equation at a constant relaxation time, on HSE06's bands with spin–orbit coupling, as our own script fitted them to its levels and r²SCAN's", "program": "The DFT code and BoltzTraP2 26.3.1", "known_error": "In our tests on 16 doped crystals with gaps under 1 eV in r²SCAN, it missed 66 measured coefficients by 20 μV/K in the median, and nine in ten by under 70."}, "notes": ["BoltzTraP2 interpolated the bands from 537 k-points that symmetry leaves distinct, and misses further points near the edges by about 1 meV.", "Each mass is that of one parabolic band with as many electrons and the same conductivity or Seebeck coefficient.", "The values without an axis are for grains of all orientations side by side. In so low a symmetry the axes are the conductivity's principal ones, which are found anew at each doping and temperature.", "While one sign of carrier conducts, the coefficient depends on how the relaxation time changes with energy, and not on its length. The second set of values has scattering in proportion to the density of states, which in doped crystals missed measurements by more, nearly always falling short, and sometimes had the wrong sign.", "The highest power factor is sought among the dopings of 10¹⁷ to 10²¹ per cm³ that give the coefficient the carriers' own sign, and leave the Fermi level within 0.5 eV of the gap.", "Doping only moves the Fermi level in the static crystal's bands, which is crude at 10²¹ per cm³. Phonon drag and polarons are left out, and whether the crystal can be so doped or so heated isn't calculated."], "caution": "Some of these results are doubtful; see the notes after them.", "values": {"net_doping_per_cm3": [1e+18, 1e+19, 1e+20, 1e+21], "seebeck_coefficient_microvolt_per_K": {"300 K": [-520, -325, -151, -40], "600 K": [-621, -424, -233, -75], "900 K": [-648, -477, -282, -106]}, "seebeck_coefficient_with_scattering_by_density_of_states_microvolt_per_K": {"300 K": [-441, -250, -92, -8], "600 K": [-547, -350, -164, -25], "900 K": [-437, -405, -214, -49]}, "seebeck_coefficient_by_axis_microvolt_per_K": {"best conducting": {"300 K": [-520, -324, -149, -45], "600 K": [-617, -420, -229, -79], "900 K": [-634, -473, -279, -105]}, "second": {"300 K": [-522, -327, -152, -35], "600 K": [-626, -428, -238, -73], "900 K": [-663, -480, -285, -107]}, "third": {"300 K": [-520, -325, -152, -39], "600 K": [-623, -425, -234, -73], "900 K": [-653, -477, -282, -105]}}, "conductivity_over_relaxation_time_1e18_per_ohm_m_s": {"300 K": [0.057, 0.57, 5.4, 38], "600 K": [0.049, 0.48, 4.7, 34], "900 K": [0.041, 0.4, 3.9, 29]}, "conductivity_over_relaxation_time_by_axis_1e18_per_ohm_m_s": {"best conducting": {"300 K": [0.072, 0.72, 6.8, 46], "600 K": [0.06, 0.6, 5.7, 41], "900 K": [0.05, 0.48, 4.6, 35]}, "second": {"300 K": [0.052, 0.52, 5.0, 35], "600 K": [0.046, 0.45, 4.4, 32], "900 K": [0.039, 0.38, 3.7, 28]}, "third": {"300 K": [0.048, 0.47, 4.5, 33], "600 K": [0.041, 0.41, 3.9, 28], "900 K": [0.034, 0.33, 3.2, 24]}}, "undoped_seebeck_coefficient_microvolt_per_K": {"600 K": 221, "900 K": 168}, "undoped_seebeck_coefficient_with_scattering_by_density_of_states_microvolt_per_K": {"600 K": 806, "900 K": 555}, "undoped_seebeck_coefficient_by_axis_microvolt_per_K": {"best conducting": {"600 K": 416, "900 K": 298}, "second": {"600 K": 128, "900 K": 105}, "third": {"600 K": -166, "900 K": -77}}, "undoped_conductivity_over_relaxation_time_1e18_per_ohm_m_s": {"600 K": 0.0002, "900 K": 0.011}, "undoped_conductivity_over_relaxation_time_by_axis_1e18_per_ohm_m_s": {"best conducting": {"600 K": 0.00032, "900 K": 0.017}, "second": {"600 K": 0.00015, "900 K": 0.0082}, "third": {"600 K": 0.00013, "900 K": 0.0071}}, "undoped_carriers_of_each_sign_per_cm3": {"600 K": 1400000000000000.0, "900 K": 9.3e+16}, "fermi_level_above_the_conduction_band_bottom_eV": {"300 K": [-0.09, -0.02, 0.06, 0.23], "600 K": [-0.24, -0.12, 0.01, 0.21], "900 K": [-0.42, -0.24, -0.06, 0.18]}, "conductivity_mass_in_electron_masses": {"300 K": [0.49, 0.49, 0.52, 0.74], "600 K": [0.58, 0.58, 0.61, 0.84], "900 K": [0.71, 0.71, 0.73, 0.97]}, "seebeck_mass_in_electron_masses": {"300 K": [1.2, 1.2, 1.3, 1.3], "600 K": [1.3, 1.4, 1.4, 1.3], "900 K": [1.4, 1.4, 1.4, 1.3]}, "highest_power_factor_over_relaxation_time_1e10_W_per_m_K2_s": {"300 K": 13, "600 K": 30, "900 K": 41}, "doping_at_that_power_factor_per_cm3": {"300 K": 1e+20, "600 K": 3e+20, "900 K": 4e+20}, "seebeck_coefficient_at_that_power_factor_microvolt_per_K": {"300 K": -127, "600 K": -156, "900 K": -175}, "gap_of_these_bands_eV": 1.06}, "structure": {"cell": {"a": 12.907, "b": 7.536, "c": 6.506, "beta": 118.89}, "sites": [["Au", "2a", 0, 0, 0], ["Au", "2a", 0.3034, 0, 0.8752], ["Au", "2a", 0.6005, 0, 0.7998], ["P", "2a", 0.0996, 0, 0.7559], ["P", "2a", 0.5121, 0, 0.0583], ["P", "2a", 0.7823, 0, 0.7498], ["P", "4b", 0.0161, 0.2347, 0.5353], ["P", "4b", 0.0747, 0.2513, 0.2644], ["P", "4b", 0.2642, 0.2688, 0.5254], ["P", "4b", 0.3336, 0.3492, 0.292]], "relaxed_in": "r²SCAN", "starting_structure": "a calculated one from the Open Quantum Materials Database"}, "ground_state": {"method": "r²SCAN", "program": "dft", "energy_above_hull_meV_per_atom": 20, "magnetic_order": "none"}, "notes_on_the_results": {"notes": ["The bands are r²SCAN's, corrected by a fit to HSE06's own levels at 37 k-points. Near the edges the fit misses a point that is left out of it by about 8 meV, on average.", "The bands have a gap of 1.06 eV, against a gap of 0.67 eV in r²SCAN with spin–orbit coupling.", "Within 0.3 eV of their bottom, the conduction bands have minima at a point near k = (0.32, 0.35, −0.38) (4 valleys, in one spin–orbit branch), at a point near k = (0.35, 0.35, −0.38) (4 valleys, in one spin–orbit branch, 0.02 eV higher), at a point near k = (0.5, 0, −0.61) (2 valleys, in one spin–orbit branch, 0.14 eV higher), at a point near k = (0.5, 0, −0.6) (2 valleys, in one spin–orbit branch, 0.16 eV higher) and further off at other points. Here k is in the reciprocal axes of the conventional cell. Valleys with a barrier of under 15 meV between them count as one. Where the coupling parts the spins, a valley that is named for a point may lie beside it.", "The undoped crystal's own electrons and holes change the coefficient by 10 μV/K or more up to 10¹⁸ per cm³ at 900 K, and the second set's often at heavier doping and lower temperature too. Those values hang on the gap, and on giving electrons and holes the same relaxation time.", "The undoped values hang on the gap, and the coefficient above all on the assumption that electrons and holes have the same relaxation time. At 600 and 900 K they hold only for a perfect crystal, since a real one's defects can outnumber so few carriers. At 600 K the coefficient can be tens of μV/K off, since the sums count no state over 18 kT from the Fermi level. At 300 K the gap is too wide for the sums to give them.", "The remaining notes are on the crystal's structure and ground state.", "The crystal's relaxation moved far from the starting structure.", "At its size, the gap in r²SCAN is typically 20 to 40% too narrow, by our tests, and can be under half the real one."]}, "run_times": {"this_property": ["r²SCAN+SOC single point with band energies, 11 runs (14 atoms, 72 k-points): from 17 s (bands at 12 k-points) to 77 s (bands at 118 k-points) on 16 vCPUs (AMD EPYC), summing to 7.7 min.", "Gaussian-process model of a hybrid's correction to the bands, 3 runs: 4 s each on 4 vCPUs (Intel Xeon), summing to 12 s.", "HSE06+SOC single point with band energies, 2 runs (14 atoms, 16 k-points, light settings): 2.1 min (bands at 12 k-points) and 3.2 min (bands at 18 k-points) on 16 vCPUs (AMD EPYC).", "BoltzTraP2, band interpolation and Boltzmann transport (14 atoms, 18 bands, 537 irreducible k-points): 29 s on 4 vCPUs (Intel Xeon).", "BoltzTraP2, band interpolation and search for valleys (14 atoms, 18 bands, 537 irreducible k-points): 23 s on 4 vCPUs (Intel Xeon).", "Together these used 3.5 vCPU-hours."]}}